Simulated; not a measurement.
{"formula": "CeHg3", "space_group": "P6_3/mmc", "property": "magnetic moments under pressure", "method": {"name": "r²SCAN, from cells of slightly less and more volume with the shape and atoms relaxed, at 0 K", "program": "dft", "known_error": "In our tests of r²SCAN on three strongly magnetic metals, the net moment's fall with pressure was within 12% of the measured one in two of them, but three times too small in YFe₂, and in 29 crystals whose d ln m/d ln V was 1 or more, another meta-GGA found no magnetic order in half, and typically differed by a factor of two in the rest."}, "notes": ["The values leave out spin–orbit coupling.", "The remaining notes are on the crystal's structure and ground state.", "r²SCAN leaves the 4f electron of trivalent Ce at the Fermi level, which can make an insulator a metal. A partly filled 4f shell has several states in r²SCAN, and a calculation can end in one that is up to 0.1 eV per atom above the lowest.", "r²SCAN can give a metal moments that are too large, or that the real one lacks, and can choose the wrong order."], "caution": "Some of these results are doubtful; see the notes after them.", "values": {"log_moment_slope_with_log_volume": 0.5, "hydrostatic_bulk_modulus_GPa": 59.8}, "structure": {"cell": {"a": 6.834, "c": 5.009}, "sites": [["Ce", "2c", "1/3", "2/3", 0.25], ["Hg", "6h", 0.8388, 0.6776, 0.25]], "relaxed_in": "r²SCAN", "starting_structure": "a calculated one from the Materials Project"}, "ground_state": {"method": "r²SCAN", "program": "dft", "energy_above_hull_meV_per_atom": 0, "magnetic_order": "antiferromagnetic", "kind_of_order_is_decided_in_this_method": false}, "notes_on_the_results": {"notes": ["With 2% less and more volume (steps of 0.02 in ln V), and the shape and atoms relaxed, in the same magnetic order, the pressure changes by +1.26 and −1.13 GPa, which is a bulk modulus of 59.8 GPa. Each 1% of volume changes a by 0.36% and c by 0.28%.", "The integral of the spin density's size, which is 0.31 μB per atom, changes by −0.99% when squeezed and by +0.99% when stretched, so d ln m/d ln V is 0.50.", "Its elastic constants didn't settle whether the structure is mechanically stable, and these results are for it with its symmetry kept.", "The remaining notes are on the crystal's structure and ground state.", "Learned potentials relaxed some other structures of this formula and put them higher, and DFT didn't calculate them, so one may still be lower.", "The magnetic order is undecided, since the states that were compared may fill their orbitals differently.", "Spin–orbit coupling takes the ground state's density of states at the Fermi level from 0.68 to 2.13 per eV per atom. So large a change may come from a sharp peak, and is then unreliable."]}, "run_times": {"this_property": ["r²SCAN relaxation in a fixed cell, 7 runs (16 atoms, 320 k-points, spin-polarised): from 4.5 min to 7.5 min (both of those: 3 steps) on 16 vCPUs (AMD EPYC), summing to 42 min.", "r²SCAN relaxation in a fixed cell, 2 runs (16 atoms, 320 k-points, spin-polarised): 12 min (3 steps) and 13 min (4 steps) on 32 vCPUs (AMD EPYC).", "Together these used 24 vCPU-hours."]}}